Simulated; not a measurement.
{"material": "Fm-3m YSe(100) on P6₃/mmc MnSb(10-10)", "family": "joints between two conductors", "design": {"substrate": "MnSb", "film": "YSe", "fit": 1}, "method": "One abrupt interface between two stoichiometric slabs in vacuum, at 0 K, with the film strained to the substrate. Indices are on the axes of each space group's standard setting. Each crystal was relaxed beforehand in r²SCAN+rVV10 in VASP. The learned potential PET-MAD ranked its faces and endings, and with D3 chose the arrangement, and but for magnetic metals and some other magnets set the film's thinning and inner displacements and each slab's far face, which DFT holds as they are. r²SCAN+rVV10 in our DFT code (PAW, 480 eV, dipole correction) relaxed up to 6 Å on each side of the interface, and the same atoms of each slab alone, for up to three pairs of endings. The values are those of the pair with the highest work of separation less the cost of its two cuts, which is the potential's less what the bare slabs gain in DFT.", "check_against_measurements": {"summary": "The works were compared with published values for 30 pairs. The 6 pairs of solid elements, whose values rest on estimated surface energies, were 0.27 J/m² off (root mean square), but the 24 of a metal on a carbide, nitride or boride, mostly measured as liquid drops and then raised by 28% (the median by which the solid metals' calculated surface energies exceed their liquids' measured surface tensions), were 1.3 J/m² too high on average, and their differences hardly beat predicting none (1.15 against 1.26 J/m²). The work functions of 41 faces, nearly all of elements, were 0.31 eV off, and 0.11 eV too low on average. Works between other compounds, and the distance, are unchecked. About a fifth of the library was added after this comparison: most of its magnets, ordered alloys and semimetals, every crystal of over 24 atoms, and those with Pr, Nd or a noble gas.", "properties": {"work of separation": {"bar": "missed, with an error in a change of 1.18 J/m², against a bar of 0.45 and 1.44 for predicting no change", "least_change_taken_as_resolved": "1.45 J/m²"}, "contact potential": {"bar": "missed, with an error in a change of 0.41 eV, against a bar of 0.30 and 0.82 for predicting no change", "least_change_taken_as_resolved": "0.45 eV"}}}, "warnings": ["r²SCAN often makes a magnetic metal's moments too large, as it may MnSb's.", "Nothing tests how far the two crystals would react in time, or whether this interface could be grown. Other faces, endings or oxygen contents can give very different values."], "caution": "Some of these results are doubtful; see the notes after them.", "substrate": {"formula": "MnSb", "space_group": "P6_3/mmc", "lattice_lengths_A": [4.125, 4.125, 5.763], "face": "(10-10)", "cells_in_the_ending": 1, "outer_planes_before_relaxing": "Sb, Mn₂ at 1.2 Å, Sb at 2.4 Å", "on_the_relaxed_bare_face": "each element's outermost atom lies at a depth of 0.0 Å for Sb and 1.2 Å for Mn", "bare_work_function_eV": 4.65}, "film": {"formula": "YSe", "space_group": "Fm-3m", "lattice_lengths_A": [5.742, 5.742, 5.742], "face": "(100)", "cells_in_the_ending": 1, "outer_planes_before_relaxing": "YSe, YSe at 2.9 Å", "on_the_relaxed_bare_face": "each element's outermost atom lies at a depth of 0.0 Å for Se and 0.6 Å for Y", "note": "The lattice lengths are the unstrained crystal's, and the bare levels the strained film's.", "bare_work_function_eV": 2.88}, "fit": "6 cells of YSe(100) on 4 of MnSb(10-10), with [001] along [0001], in 95.1 Å² and 124 atoms; the film is strained by +0.4% and −4.2% in the plane and +0.5% along its normal", "values": {"work_of_separation_J_per_m2": 1.06, "shortest_distance_across_A": 3.05, "contact_potential_eV": -1.77}, "standard_errors": {}, "definitions": {"work_of_separation_J_per_m2": "The energy to part the interface into two relaxed slabs, with the film still strained.", "shortest_distance_across_A": "The shortest distance between an atom of the substrate and one of the film.", "contact_potential_eV": "The film's work function less the substrate's, on the bare faces that join."}, "search": ["the learned potential PET-MAD, with D3's dispersion, relaxed 32 placings, and has a work of separation of 1.54 J/m² for this one", "MnSb ends, before relaxing and in one cell of its face, in Sb, Mn₂ at 1.2 Å, Sb at 2.4 Å", "YSe ends, before relaxing and in one cell of its face, in YSe, YSe at 2.9 Å", "the potential has no spin, and was given V in place of Mn", "in the search, magnetic MnSb kept its bulk's structure throughout"], "other_endings": [], "bonding": "shortest distance across 3.05 Å (Y–Sb, the film's atom first); contacts within 1.17 times their covalent radii and 0.7 Å of both atoms' shortest: Y–Sb 12.6 per nm² at 3.05–3.41 Å, Y–Mn 10.5 per nm² at 3.15–3.61 Å", "magnetism": ["bulk MnSb is ferromagnetic, with 3.8 µB on Mn and 3.7 µB for each formula unit, which came lowest from 6 collinear starts in VASP's r²SCAN before it was relaxed, by 80 meV for each magnetic atom; longer and non-collinear orders weren't tried, and the real crystal's may differ", "in our DFT code's spheres, which differ from VASP's, its magnetic atoms nearest the interface have 3.8 to 4.0 µB on Mn, against 4.0 µB on Mn at the bare face; inside the slab they have 3.8 µB on Mn", "with spins started as in the bulk, the joined cell has 118.4 µB, and its parts 118.7"], "moments_of_the_structures_atoms_bohr_magnetons": [-0.23, 4.0, 4.0, -0.17, -0.17, 3.8, 3.8, -0.17, -0.17, 3.8, 3.77, -0.16, -0.19, 3.92, 3.96, -0.09, -0.23, 4.0, 4.0, -0.17, -0.17, 3.8, 3.8, -0.17, -0.18, 3.8, 3.77, -0.16, -0.19, 3.79, 3.92, -0.09, -0.23, 4.0, 4.0, -0.17, -0.17, 3.8, 3.8, -0.17, -0.17, 3.81, 3.79, -0.17, -0.15, 3.92, 3.96, -0.07, -0.23, 4.0, 4.0, -0.17, -0.17, 3.8, 3.8, -0.17, -0.17, 3.81, 3.79, -0.16, -0.15, 3.79, 3.85, -0.07, -0.0, 0.0, -0.0, -0.0, -0.0, -0.0, -0.0, -0.0, -0.1, -0.0, -0.0, 0.0, -0.0, -0.0, -0.0, -0.0, -0.0, -0.0, -0.09, -0.0, -0.0, -0.0, 0.0, -0.0, -0.0, -0.0, -0.01, -0.0, -0.01, -0.01, 0.0, 0.0, -0.0, -0.0, -0.0, -0.0, -0.0, -0.0, -0.08, -0.0, -0.0, 0.0, 0.0, -0.0, -0.0, -0.0, -0.0, 0.0, 0.01, -0.0, -0.0, 0.0, 0.0, -0.0, -0.0, -0.0, -0.0, 0.0, 0.01, -0.0], "structure": {"cell_A": [[0.0, 5.763, 0.0], [-16.499, 0.0, 0.0], [0.0, 0.0, 40.96]], "symbols": "Sb Mn Mn Sb Sb Mn Mn Sb Sb Mn Mn Sb Sb Mn Mn Sb Sb Mn Mn Sb Sb Mn Mn Sb Sb Mn Mn Sb Sb Mn Mn Sb Sb Mn Mn Sb Sb Mn Mn Sb Sb Mn Mn Sb Sb Mn Mn Sb Sb Mn Mn Sb Sb Mn Mn Sb Sb Mn Mn Sb Sb Mn Mn Sb Y Se Y Se Y Se Y Se Y Se Y Se Y Se Y Se Y Se Y Se Y Se Y Se Y Se Y Se Y Se Y Se Y Se Y Se Y Se Y Se Y Se Y Se Y Se Y Se Y Se Y Se Y Se Y Se Y Se Y Se", "substrate_atoms": 64, "positions_from_the_learned_potential_A": [[-12.37, 1.44, 6.56], [-10.31, 0.0, 7.75], [-10.31, 2.88, 7.75], [-8.25, 4.32, 8.94], [-10.31, 1.44, 10.14], [-8.25, 0.0, 11.33], [-8.25, 2.88, 11.33], [-10.31, 4.32, 12.52], [-12.37, 1.44, 13.71], [-10.31, 0.0, 14.9], [-10.31, 2.88, 14.9], [-8.25, 4.32, 16.09], [-10.31, 1.44, 17.28], [-12.37, 0.0, 18.47], [-12.37, 2.88, 18.47], [-10.31, 4.32, 19.66], [-8.25, 1.44, 6.56], [-6.19, 0.0, 7.75], [-6.19, 2.88, 7.75], [-4.12, 4.32, 8.94], [-6.19, 1.44, 10.14], [-4.12, 0.0, 11.33], [-4.12, 2.88, 11.33], [-6.19, 4.32, 12.52], [-8.25, 1.44, 13.71], [-6.19, 0.0, 14.9], [-6.19, 2.88, 14.9], [-4.12, 4.32, 16.09], [-6.19, 1.44, 17.28], [-8.25, 0.0, 18.47], [-8.25, 2.88, 18.47], [-6.19, 4.32, 19.66], [-4.12, 1.44, 6.56], [-2.06, 0.0, 7.75], [-2.06, 2.88, 7.75], [-0.0, 4.32, 8.94], [-2.06, 1.44, 10.14], [-0.0, 0.0, 11.33], [-0.0, 2.88, 11.33], [-2.06, 4.32, 12.52], [-4.12, 1.44, 13.71], [-2.06, 0.0, 14.9], [-2.06, 2.88, 14.9], [-0.0, 4.32, 16.09], [-2.06, 1.44, 17.28], [-4.12, 0.0, 18.47], [-4.12, 2.88, 18.47], [-2.06, 4.32, 19.66], [-16.5, 1.44, 6.56], [-14.44, 0.0, 7.75], [-14.44, 2.88, 7.75], [-12.37, 4.32, 8.94], [-14.44, 1.44, 10.14], [-12.37, 0.0, 11.33], [-12.37, 2.88, 11.33], [-14.44, 4.32, 12.52], [-16.5, 1.44, 13.71], [-14.44, 0.0, 14.9], [-14.44, 2.88, 14.9], [-12.37, 4.32, 16.09], [-14.44, 1.44, 17.28], [0.0, 0.0, 18.47], [0.0, 2.88, 18.47], [-14.44, 4.32, 19.66], [-13.76, 0.82, 33.94], [-13.76, 3.71, 34.4], [-13.76, 3.7, 31.4], [-13.76, 0.82, 31.21], [-13.76, 0.82, 28.42], [-13.76, 3.7, 28.42], [-13.77, 3.66, 25.58], [-13.76, 0.78, 25.52], [-14.37, 1.43, 20.64], [-13.83, 3.46, 22.82], [-2.76, 0.82, 33.94], [-2.76, 3.71, 34.4], [-2.76, 3.7, 31.4], [-2.76, 0.82, 31.21], [-2.76, 0.82, 28.42], [-2.76, 3.7, 28.42], [-2.75, 3.67, 25.58], [-2.76, 0.78, 25.52], [-2.13, 1.43, 20.64], [-2.69, 3.46, 22.82], [-0.01, 3.71, 33.94], [-0.01, 0.82, 34.4], [-0.01, 0.82, 31.4], [-0.01, 3.7, 31.21], [-0.01, 3.7, 28.42], [-0.01, 0.82, 28.42], [-0.01, 0.86, 25.52], [-0.01, 3.75, 25.46], [-0.01, 4.09, 22.0], [-0.01, 1.04, 22.64], [-8.26, 0.82, 33.94], [-8.26, 3.71, 34.4], [-8.26, 3.7, 31.4], [-8.26, 0.82, 31.21], [-8.26, 0.82, 28.42], [-8.26, 3.7, 28.42], [-8.26, 3.7, 25.57], [-8.26, 0.81, 25.52], [-8.26, 0.67, 21.46], [-8.26, 3.64, 22.73], [-5.51, 3.71, 33.94], [-5.51, 0.82, 34.4], [-5.51, 0.82, 31.4], [-5.51, 3.7, 31.21], [-5.51, 3.7, 28.42], [-5.51, 0.82, 28.42], [-5.51, 0.84, 25.51], [-5.51, 3.72, 25.48], [-5.42, 3.73, 22.49], [-5.59, 0.85, 22.65], [-11.01, 3.71, 33.94], [-11.01, 0.82, 34.4], [-11.01, 0.82, 31.4], [-11.01, 3.7, 31.21], [-11.01, 3.7, 28.42], [-11.01, 0.82, 28.42], [-11.01, 0.84, 25.51], [-11.01, 3.72, 25.47], [-11.1, 3.73, 22.48], [-10.94, 0.85, 22.64]], "relaxed_positions_A": [[-12.37, 1.44, 6.56], [-10.31, 0.0, 7.75], [-10.31, 2.88, 7.75], [-8.25, 4.32, 8.94], [-10.31, 1.44, 10.14], [-8.25, 0.0, 11.33], [-8.25, 2.88, 11.33], [-10.31, 4.32, 12.52], [-12.37, 1.44, 13.71], [-10.3, -0.0, 14.9], [-10.32, 2.88, 14.89], [-8.25, 4.28, 16.06], [-10.28, 1.45, 17.28], [-12.33, 0.04, 18.45], [-12.34, 2.91, 18.48], [-10.26, 4.34, 19.66], [-8.25, 1.44, 6.56], [-6.19, 0.0, 7.75], [-6.19, 2.88, 7.75], [-4.12, 4.32, 8.94], [-6.19, 1.44, 10.14], [-4.12, 0.0, 11.33], [-4.12, 2.88, 11.33], [-6.19, 4.32, 12.52], [-8.25, 1.44, 13.71], [-6.2, -0.0, 14.9], [-6.18, 2.88, 14.89], [-4.13, 4.33, 16.07], [-6.22, 1.45, 17.27], [-8.25, -0.04, 18.38], [-8.25, 2.8, 18.55], [-6.24, 4.34, 19.66], [-4.12, 1.44, 6.56], [-2.06, 0.0, 7.75], [-2.06, 2.88, 7.75], [0.0, 4.32, 8.94], [-2.06, 1.44, 10.14], [0.0, 0.0, 11.33], [0.0, 2.88, 11.33], [-2.06, 4.32, 12.52], [-4.12, 1.44, 13.71], [-2.07, 0.01, 14.91], [-2.07, 2.89, 14.9], [-0.0, 4.31, 16.03], [-2.09, 1.47, 17.29], [-4.17, 0.04, 18.45], [-4.16, 2.9, 18.48], [-1.99, 4.41, 19.6], [-16.5, 1.44, 6.56], [-14.44, 0.0, 7.75], [-14.44, 2.88, 7.75], [-12.37, 4.32, 8.94], [-14.44, 1.44, 10.14], [-12.37, 0.0, 11.33], [-12.37, 2.88, 11.33], [-14.44, 4.32, 12.52], [-16.5, 1.44, 13.71], [-14.43, 0.01, 14.91], [-14.42, 2.89, 14.9], [-12.37, 4.33, 16.07], [-14.41, 1.47, 17.29], [-0.0, 0.04, 18.32], [-0.0, 2.91, 18.45], [-14.51, 4.41, 19.61], [-13.76, 0.81, 33.94], [-13.76, 3.69, 34.4], [-13.76, 3.68, 31.39], [-13.76, 0.8, 31.21], [-13.75, 0.8, 28.42], [-13.75, 3.69, 28.42], [-13.76, 3.66, 25.52], [-13.76, 0.78, 25.53], [-14.35, 1.51, 20.65], [-13.79, 3.44, 22.77], [-2.76, 0.81, 33.94], [-2.76, 3.69, 34.4], [-2.76, 3.68, 31.39], [-2.76, 0.8, 31.21], [-2.76, 0.8, 28.42], [-2.76, 3.69, 28.42], [-2.75, 3.66, 25.52], [-2.75, 0.78, 25.53], [-2.15, 1.51, 20.65], [-2.72, 3.44, 22.77], [-0.01, 3.69, 33.94], [-0.01, 0.81, 34.4], [-0.01, 0.8, 31.39], [-0.01, 3.68, 31.21], [-0.01, 3.69, 28.42], [-0.01, 0.8, 28.42], [-0.0, 0.86, 25.45], [-0.0, 3.75, 25.44], [-0.0, 4.07, 22.16], [-0.0, 1.06, 22.58], [-8.26, 0.81, 33.94], [-8.26, 3.69, 34.4], [-8.26, 3.68, 31.39], [-8.26, 0.8, 31.21], [-8.25, 0.8, 28.42], [-8.25, 3.69, 28.42], [-8.25, 3.67, 25.51], [-8.25, 0.79, 25.51], [-8.25, 0.66, 21.46], [-8.25, 3.59, 22.68], [-5.51, 3.69, 33.94], [-5.51, 0.81, 34.4], [-5.51, 0.8, 31.39], [-5.51, 3.68, 31.21], [-5.5, 3.69, 28.42], [-5.5, 0.8, 28.42], [-5.5, 0.81, 25.45], [-5.5, 3.69, 25.51], [-5.47, 3.73, 22.58], [-5.58, 0.84, 22.61], [-11.01, 3.69, 33.94], [-11.01, 0.81, 34.4], [-11.01, 0.8, 31.39], [-11.01, 3.68, 31.21], [-11.0, 3.69, 28.42], [-11.0, 0.8, 28.42], [-11.01, 0.81, 25.45], [-11.01, 3.7, 25.51], [-11.03, 3.73, 22.58], [-10.93, 0.84, 22.61]], "largest_force_eV_per_A": 0.068}, "notes_on_the_results": {"warnings": ["The joined cell has rearranged, moving an atom of Y in YSe by 2.2 Å, and another search could end elsewhere.", "The crystals have begun to react or mix, and the values include that. These atoms have lost at least half of their shortest bonds to their own crystal, and are bonded to the other: 2 Y of YSe (from Se to Sb)."]}, "run_times": ["structure search with the learned potential PET-MAD and D3 (124 atoms): 159 s on 16 vCPUs (Intel Xeon).", "r²SCAN+rVV10 relaxation of a slab in our DFT code, 3 runs (60 to 124 atoms): 110 to 3,420 s each on 16 vCPUs (AMD EPYC, Intel Xeon).", "r²SCAN+rVV10 single point of a slab in our DFT code (124 atoms): 581 s on 60 vCPUs (Intel Xeon).", "r²SCAN+rVV10 single point of a slab in our DFT code, 2 runs (60 to 64 atoms): 47 to 89 s each on 16 vCPUs (AMD EPYC, Intel Xeon)."]}